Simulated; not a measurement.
{"formula": "Ba6RhAu2S", "space_group": "R3", "property": "relaxed structure and formation energy", "method": {"name": "r²SCAN", "program": "dft", "known_error": "On alloys and other crystals with few anions or none in our tests, it missed measured formation enthalpies by 0.05 eV per atom and volumes by 1.5% on average. Its competing phases and elements may have used any of our builds. Put on one zero, their energies agreed within 0.13 meV per atom in nine of ten, but about one magnetic run in fifty ended in another state."}, "notes": ["A learned potential took the relaxation's first steps, and DFT finished it. No distortion of lower symmetry was looked for, except any that an order of spins or orbitals brings, so the crystal may be unstable against one.", "The values with spin–orbit coupling rest on a further run, with no atom moved. All the others leave it out.", "The hull is built from a list of measured and predicted phases of these elements, in the same method. Most of those were relaxed by a learned potential and then loosely by DFT, which in a few left the potential's cell as it was.", "In our tests the cohesive energies of 22 transition metals missed by 0.4 eV per atom on average, and a compound carries its elements' errors in proportion.", "The states at the Fermi level are averaged over about 0.1 eV.", "A label such as Ba1 counts that element's sites, in the structure's order.", "The formation energy is relative to bcc Ba, fcc Rh, fcc Au and orthorhombic S₈.", "Our list of phases has no other structure of this formula, so none was compared."], "values": {"formation_energy_eV_per_atom": -0.807, "energy_above_hull_meV_per_atom": 88, "cohesive_energy_eV_per_atom": 3.55, "band_gap_eV": 0.0, "states_at_fermi_level_per_eV_per_atom": 0.73, "unenhanced_sommerfeld_coefficient_mJ_per_K2_per_mol_of_atoms": 1.71, "density_g_per_cm3": 5.45, "volume_Å3_per_atom": 41.22, "magnetic_order": "none", "formation_energy_with_spin_orbit_eV_per_atom": -0.802, "band_gap_with_spin_orbit_eV": 0.0, "states_at_fermi_level_with_spin_orbit_per_eV_per_atom": 0.71, "dimensions_of_bonding": 3, "is_polar": true, "nearest_neighbours_Å": {"Ba–Rh": 3.05, "Ba–S": 3.17, "Ba–Au": 3.25}, "neighbours": {"Ba1": "1 Rh at 3.05 Å, 1 S at 3.25 Å and 2 Au at 3.33 and 3.35 Å", "Ba2": "1 Rh at 3.15 Å, 1 S at 3.17 Å and 2 Au at 3.25 and 3.33 Å", "Rh": "6 Ba (3 at 3.05 and 3 at 3.15 Å) [octahedron, angles 85 to 93°]", "Au1": "6 Ba (3 at 3.25 and 3 at 3.35 Å) [octahedron, angles 81 to 102°]", "Au2": "6 Ba at 3.33 Å [octahedron, angles 79 to 99°]", "S": "6 Ba (3 at 3.17 and 3 at 3.25 Å) [SBa₆ octahedron, angles 84 to 93°]"}, "lowest_mixture_of_other_formulas": [{"formula": "Ba5RhAu2", "space_group": "Pbam", "share_of_atoms": 0.8, "formation_energy_eV_per_atom": -0.512, "structure_is_by_analogy": true}, {"formula": "BaS", "space_group": "Fm-3m", "share_of_atoms": 0.2, "formation_energy_eV_per_atom": -2.428, "structure_is_from": "the Materials Project"}], "energy_above_that_mixture_meV_per_atom": 88}, "structure": {"cell": {"a": 7.971, "c": 22.471}, "sites": [["Ba", "9b", 0.0034, 0.6357, 0], ["Ba", "9b", 0.0132, 0.3728, 0.4956], ["Rh", "3a", 0, 0, 0.7409], ["Au", "3a", 0, 0, 0.4319], ["Au", "3a", 0, 0, 0.929], ["S", "3a", 0, 0, 0.2419]], "relaxed_in": "r²SCAN", "before_relaxation": {"source": "a calculated one from the Alexandria database", "space_group": "R3", "cell": {"a": 8.065, "c": 22.548}, "sites": [["Ba", "9b", 0.0047, 0.6381, 0], ["Ba", "9b", 0.0116, 0.3705, 0.4965], ["Rh", "3a", 0, 0, 0.7429], ["Au", "3a", 0, 0, 0.4319], ["Au", "3a", 0, 0, 0.9289], ["S", "3a", 0, 0, 0.2422]]}}, "notes_on_the_results": {"notes": ["No lower state came from starting with parallel spins."]}, "run_times": {"relaxation_and_ground_state": ["The learned potential PET-MAD, first guess at the structure, which DFT may not use (10 atoms): 13 s on 4 vCPUs (AMD EPYC).", "r²SCAN single point, 2 runs (10 atoms): 13 s (98 k-points, light settings) and 50 s (25 k-points, spin-polarised) on 4 vCPUs (AMD EPYC).", "r²SCAN single point, 2 runs (10 atoms, 98 k-points, spin-polarised, light settings): 10 to 21 s each on 16 vCPUs.", "r²SCAN relaxation, 2 runs (10 atoms): 19 s (245 k-points, 3 steps) and 20 s (100 k-points, 6 steps) on 16 vCPUs (AMD EPYC).", "r²SCAN single point with band energies (10 atoms, 5×5×5 k-mesh, bands at 112 k-points): 17 s on 16 vCPUs (AMD EPYC).", "r²SCAN single point with density of states (10 atoms, 4×4×4 k-mesh, 8×8×8 k-mesh for the density of states): 21 s on 16 vCPUs (AMD EPYC).", "r²SCAN+SOC single point with density of states (10 atoms, 4×4×4 k-mesh, 8×8×8 k-mesh for the density of states): 51 s on 16 vCPUs (AMD EPYC).", "Together these used 47 vCPU-minutes."]}}